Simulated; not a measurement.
{"formula": "CaPd4P2", "space_group": "Cmmm", "property": "optical response and colour of a metal", "method": {"name": "r²SCAN", "program": "dft", "known_error": "In our tests on 21 metals, its reflectance near 633 nm missed the measured one by 4 percentage points in the median, but by 19 to 28 in copper, TiN and AuAl₂, and in an earlier test by 38 in VN."}, "notes": ["The spectrum is that of independent particles, without local fields or spin–orbit coupling. The free electrons' damping isn't calculated, but taken as 0.1 eV. The transitions between bands are smeared by 0.1 eV, and their lifetimes, which would smooth peaks and dips, are left out.", "A reflectance is a flat surface's at normal incidence, and the colour is that of its mirror reflection in daylight. They and ε are means over polarisations. The film is free-standing and has that mean ε, and the sunlight is AM1.5G. The sphere is far smaller than the wavelength, and a value for a range is a mean over photon energy.", "The lowest plasmon is taken as the first energy at which ε₁ rises through zero with an ε₂ under 2, or under 5 if that zero is sharp. The strongest peak of energy loss can lie far higher. Over 8 eV ε₁ often grazes zero, so the plasmon can be many eV wide, and another zero could have counted. Its energy hasn't been tested against measurement."], "caution": "The crystal's structure or ground state is in some doubt; see the notes after the results.", "structure": {"cell": {"a": 4.116, "b": 13.128, "c": 4.148}, "sites": [["Ca", "2a", 0, 0, 0], ["Pd", "4i", 0, 0.3291, 0], ["Pd", "4j", 0, 0.1756, 0.5], ["P", "4j", 0, 0.416, 0.5]], "relaxed_in": "r²SCAN", "starting_structure": "a calculated one from the Open Quantum Materials Database"}, "values": {"unscreened_plasma_energy_of_free_electrons_eV": 3.73, "least_unscreened_plasma_energy_over_polarisations_eV": 3.4, "polarisation_of_plasmon_and_onset": "along b", "lowest_plasmon_eV": 14.27, "interband_onset_eV": null, "reflectance_percent": {"450 nm": 47, "550 nm": 54, "633 nm": 56, "650 nm": 57}, "permittivity_at_633_nm": {"ε1": -4.1, "ε2": 15}, "interband_ε2": {"0.5 eV": 69, "0.75 eV": 66, "1 eV": 41, "1.25 eV": 29, "1.5 eV": 21, "2 eV": 15, "3 eV": 10, "5 eV": 4.3}, "plasmonic_quality_−ε1/ε2_at_633_nm": 0.27, "colour_CIELAB": {"L*": 78, "a*": 1, "b*": 6, "C*": 6}, "sunlight_absorbed_by_an_opaque_piece_percent": 39, "daylight_through_a_10_nm_film_percent": 31, "width_of_hyperbolic_range_eV": 0.0, "absorption_of_a_small_sphere_in_water_um2_per_um3": {"400 to 700 nm": 21, "700 to 1350 nm": 5.6}, "mean_interband_ε2_from_800_to_2500_nm": 45}, "ground_state": {"method": "r²SCAN", "program": "dft", "energy_above_hull_meV_per_atom": 31, "magnetic_order": "none"}, "notes_on_the_results": {"notes": ["The free electrons' plasma energy is 3.73 eV (3.7 along a, 4.0 along b and 3.4 along c). The plasmon is given for light polarised along b, where the crystal conducts best. That polarisation's ε₁ first rises through zero at 4.28 eV, but with an ε₂ of 4.5 that is too damped to count as a plasmon. With such a loss a zero counts only if its width is under a fifth of its energy, and this one's width is 3.35 eV. The lowest zero that is sharp, or has little loss, is the plasmon at 14.27 eV.", "For light polarised along b, the ε₂ of the transitions between bands is already over 1 at 0.3 eV, the lowest energy that is looked at, so no onset is given. A clear window, in which it stays under 1 just above the plasmon, is looked for only where the plasmon lies under 5 eV.", "At 633 nm, depending on the polarisation, it reflects 55% along a, 62% along b and 53% along c, a contrast of 8 points by the unrounded values.", "Between 0.5 and 5 eV, a small sphere of it in water absorbs with its most prominent peak at 4.52 eV, where its cross-section for each volume is 70 μm² per μm³ and ε is −0.83 + 5.0i for the polarisation that absorbs most. The sphere's plasmon needs ε₁ near −3.5 and a small ε₂.", "From 4.28 eV to 4.99 eV, ε₁ is negative for one polarisation and positive for another, and that is the widest of several such stretches. But to count as hyperbolic it has to be larger in size than ε₂ in both, and no such range is 0.05 eV wide. Within that stretch it comes nearest at 4.60 eV, where ε is −0.64 + 5.2i along a, 0.52 + 4.3i along b and −0.59 + 5.0i along c.", "The remaining notes are on the crystal's structure and ground state.", "The crystal lies 31 meV per atom above another structure of this formula, one built by analogy with a form of CePt₄P₂, in space group Pnma."]}, "run_times": {"this_property": ["r²SCAN single point with independent-particle optics (7 atoms, 576 k-points, 108 bands, k·p interpolation between the k-points): 1.7 min on 4 vCPUs (AMD EPYC)."]}}